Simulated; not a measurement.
{"fragment": "Mo(N(CH3)2)4", "formula": "MoC8H24N4", "covered_by": "I*, 8 in the cell, or 4.8 a nm²", "face": "tetragonal MoSi₂(112)", "about": "Part of a network of reactions for the thermal atomic layer deposition of MoSi2 on itself. The slab was cut from the crystal at rev-vdW-DF2's lattice (a = 3.215, c = 7.867 Å), and is 8.3 Å thick, with its lowest 57% of atoms held and Si outermost. In rev-vdW-DF2 it had the lowest surface energy of 19 endings of 9 low-index faces that aren't polar, each in its smallest cell, at chemical potentials midway between those of the film's equilibria with its two neighbouring solids. In rev-vdW-DF2's tests of this slab with Cl, CO and an adatom, a finer k-mesh than the energies' moved an energy of adsorption by up to 0.02 eV (1.8%), a wider cell (where the site was the same) by 0.03 eV (2.3%), and more held layers by 0.09 eV (7.4%), where the percentages are of those energies' mean size. Its outer atoms shift off their symmetric places, in patterns that lie within 0.02 eV a cell of one another. The film is taken to be this form of the crystal, though it may grow in another, or be amorphous.", "method": "Plane-wave PAW DFT in our DFT code. rev-vdW-DF2 made the structures and vibrations, from starts that learned potentials proposed, and r²SCAN+rVV10, optB88-vdW and RPBE are single points on those structures. optB88-vdW is close kin to rev-vdW-DF2, so their agreement shows little. RPBE has no dispersion, so it binds large fragments too weakly, to the slab and to each other. A star marks what is adsorbed. Energies are electronic, with no zero-point energy unless they say so. PET-MAD ran with D3 dispersion. The slab is Mo32Si80, with its lowest 64 atoms held, in a cell of 1.65 nm² by 30 Å, with a dipole correction. Its k-mesh is 2×2 shifted for structures and 2×2 shifted for energies, which are extrapolated from a Gaussian smearing of 0.2 eV. Each energy had a search for lower electronic states. rev-vdW-DF2's also tested for a magnet, and the other methods have spin only where it found one. In a bond or a structure the slab's atoms are marked (s) and the layer's (l), and z is from the slab's highest atom under the layer alone. Atoms count as bonded within 1.22 times the sum of their covalent radii plus 0.1 Å, and hollows of different stacking aren't told apart. Wavenumbers are with the slab held still, so by the reduced mass the stretch of a bond to one of its atoms is too low, by up to about half where that atom is much the lighter. The layer is held still too, so the stretch of a heavy atom's bond to one of its light atoms can be several times too low. The layer's copies are spectators, and whatever the equation names is added to them. Every structure has that same count, which stay whole on the slab but are arranged anew, and its energy is taken against the layer alone, as its own search arranged it, which needn't be the lowest way. What is added can squeeze the spectators into the rest of a small cell, which can cost more than on a wide face at this coverage. Only a metal atom that is added, bare or in a complex, may bond to spectators, and not if one of its ligands is their like. Any other bond to one counts as another species, and so as another step. Whether such a layer would form, or last at a process's temperature, isn't tested here.", "the_layer_alone_in_rev-vdW-DF2": {"copies_by_their_bonds": {"I to 1 Si": 8}}, "known_errors": ["Against 9 binding energies of H, O and small molecules on Ru, Rh and Ir, derived from measurements, the mean absolute error was 0.33 eV (29% of the mean size) in rev-vdW-DF2, 0.49 (43%) in r²SCAN+rVV10, 0.33 (29%) in optB88-vdW and 0.29 (25%) in RPBE. In rev-vdW-DF2, all of them were too strong. RPBE's error is mostly that of NH₃ and two alkanes, which it binds too weakly or not at all. In rev-vdW-DF2, 7 differences between them of over 0.2 eV (0.61 on average) were 25% off, and 100% had the right sign. So rev-vdW-DF2 missed our pass mark (0.2 eV and 25%, with differences under 50% off and 85% right in sign). Trends between faces are barely tested. No measured case had a halogen, a precursor or a large ligand, or was on Mo or a compound.", "In all 26 whole reactions that were checked against tabulated enthalpies (of metal halides, carbonyls and RuO₄), all four methods put the way from the gaseous precursor to the film too far uphill, by a mean 1.6 to 1.9 eV a molecule (47% to 57% of the mean size). Their spread doesn't show this error, and how it's shared among the steps is unknown.", "That check is of clean faces. Among spectators only two values were checked, water's binding among O on Ru and CO's barrier to burning among O on Rh (with 0.44 of a layer, against the measured 0.5), and the mean absolute error was 0.18 eV (20% of the mean size) in rev-vdW-DF2, 0.33 (37%) in r²SCAN+rVV10, 0.18 (21%) in optB88-vdW and 0.27 (30%) in RPBE. These are too few for a pass.", "A lower arrangement may exist. A fragment that is no step's reactant has seldom had such a start.", "Of 161 random states and tops on covered faces, a search twice as long from another seed found one lower by over 0.1 eV for 29 (18%), by 1.12 eV at most, and only a higher one for 25. It found one for 1 of the 2 that had none.", "In 14 random cases with no spin in the narrower cells, VASP's r²SCAN+rVV10 gave the saddles' heights over their two ends within 0.008 eV of this program's on average (1.0% of their mean size), and 0.04 eV at worst."], "search": "The learned potential PET-MAD relaxed 56 starts, and then 32 changes to the lowest. The starts brought the free molecule down onto the layer or into a hole in it, or took its poses from the clean face, so a lower form may lie behind a barrier. One more had DFT's state on the clean face, held while the spectators settled. Some were set aside, as two spectators came within bonding distance (2 starts). Another learned potential relaxed the lowest again. DFT relaxed 5 of the proposed structures.", "reaction": "Mo(N(CH3)2)4(g) → Mo(N(CH3)2)4*", "its_energy_eV": {"covered": {"rev-vdW-DF2": -1.59, "r²SCAN+rVV10": -1.92, "optB88-vdW": -1.82, "RPBE": -0.45, "range": "1.47 eV, 102% of their mean size (0.33 eV without RPBE)", "signs": "agree"}, "clean": {"rev-vdW-DF2": -3.15, "r²SCAN+rVV10": -3.42, "optB88-vdW": -3.19, "RPBE": -0.29}}, "rise_from_the_clean_face_eV": {"rev-vdW-DF2": 1.56, "r²SCAN+rVV10": 1.5, "optB88-vdW": 1.37, "RPBE": -0.16, "range": "1.72 eV, 150% of their mean size (0.19 eV without RPBE)", "signs": "differ, but only by RPBE's"}, "in_rev-vdW-DF2": {"bonded": "it lies clear of the slab", "bonded_on_the_clean_face": "Mo to 1 Mo and 3 Si; N to 1 Si (×2)", "bonds_to_the_slab_Å": "none, and the nearest contact is 4.44 Å", "own_bonds_Å": {"Mo1–N6": 1.92, "C2–N6": 1.46, "N6–C7": 1.46, "Mo1–N15": 1.93, "C11–N15": 1.46, "N15–C16": 1.46, "Mo1–N24": 1.93, "C20–N24": 1.46, "N24–C25": 1.46, "Mo1–N33": 1.95, "C29–N33": 1.46, "N33–C34": 1.46}, "bader_charge_e": 0.65, "bader_charges_e": {"Mo1": 1.98, "C2": 0.32, "N6": -1.07, "C7": 0.32, "C11": 0.32, "N15": -1.07, "C16": 0.3, "C20": 0.3, "N24": -1.07, "C25": 0.32, "C29": 0.33, "N33": -1.07, "C34": 0.33}, "work_function_eV": {"the_layer_alone": 5.38, "with_it": 3.42}, "moment_of_the_cell_μB": 0.81, "wavenumbers_cm-1": "27 36 46 54 57 60 70 83 90 101 105 111 117 130 142 161 175 188 200 202 208 212 213 219 234 237 262 268 284 296 326 334 337 352 355 546 563 569 580 919 925 929 940 1018 1019 1023 1028 1042 1043 1050 1057 1086 1094 1101 1109 1117 1120 1130 1140 1229 1229 1232 1235 1377 1379 1384 1385 1401 1404 1405 1406 1409 1411 1419 1421 1425 1427 1430 1432 1436 1437 1439 1443 1446 1450 1451 1456 2876 2880 2892 2894 2894 2895 2900 2900 2914 2921 2942 2946 2946 2948 2958 2958 2999 3003 3015 3016 3017 3018 3041 3044", "to_the_nearest_spectators_Å": ["H23–I(l) 3.02", "H21–I(l) 3.16", "H21–I(l) 3.21"], "structure_Å": "Mo1 0.00 0.00 6.39; C2 1.06 -2.78 6.13; H3 1.54 -3.26 7.00; H4 1.45 -3.25 5.21; H5 -0.02 -2.96 6.18; N6 1.35 -1.34 6.11; C7 2.78 -1.06 6.13; H8 2.96 0.03 6.18; H9 3.27 -1.53 7.00; H10 3.26 -1.44 5.21; C11 -2.93 0.15 6.04; H12 -3.32 0.72 5.17; H13 -2.76 0.85 6.88; H14 -3.71 -0.57 6.34; N15 -1.71 -0.56 5.70; C16 -1.90 -1.48 4.57; H17 -2.27 -0.95 3.68; H18 -0.96 -1.98 4.30; H19 -2.64 -2.25 4.84; C20 1.48 1.90 4.58; H21 0.94 2.28 3.69; H22 2.25 2.64 4.85; H23 1.97 0.96 4.30; N24 0.57 1.71 5.70; C25 -0.14 2.94 6.05; H26 0.58 3.72 6.35; H27 -0.72 3.32 5.19; H28 -0.84 2.76 6.89; C29 0.60 1.10 9.11; H30 1.29 0.48 9.71; H31 0.01 1.72 9.81; H32 1.20 1.77 8.47; N33 -0.29 0.28 8.29; C34 -1.11 -0.61 9.10; H35 -1.73 -0.02 9.80; H36 -0.49 -1.30 9.71; H37 -1.77 -1.21 8.46; I(l) 1.39 -1.39 2.49; I(l) -1.97 1.99 2.52; I(l) 1.30 5.25 2.51"}, "notes": ["Mo(N(CH3)2)4* is bound differently on the clean face (Mo to 1 Mo and 3 Si; N to 1 Si (×2)), so the two faces' values are of unlike states."], "doubts": ["Some of these results are doubtful; see the notes after them."], "notes_on_the_results": {"doubts": ["Mo(N(CH3)2)4* has no bond to the surface, but a Bader charge of +0.65 e in rev-vdW-DF2. The energy of such a transfer of charge depends on the cell's area, and these functionals tend to overstate it.", "In rev-vdW-DF2 1 of 6 starts of Mo(N(CH3)2)4* on the clean face didn't stay as they were. The lowest of those became Mo(N(CH3)2)3* + N(CH3)2*, 0.16 eV below the given state, which may be short-lived."]}, "run_times": ["a search for a fragment's layers with the learned potential PET-MAD (132 atoms): 2,333 s on 16 vCPUs (AMD EPYC).", "anneals by molecular dynamics, and relaxations with a learned potential, and not DFT (120 atoms): 35 s on one shared H100.", "relaxations with a learned potential, and not DFT, 2 runs (120 to 157 atoms): 1 to 5 s each on one shared H100.", "rev-vdW-DF2 relaxation of a slab in our DFT code, 9 runs (120 to 157 atoms): 101 to 3,869 s each on 16 vCPUs (AMD EPYC, Intel Xeon).", "rev-vdW-DF2 single point on a slab in our DFT code, with a search for lower electronic states, 4 runs (120 to 157 atoms): 49 to 308 s each on 16 vCPUs (AMD EPYC, Intel Xeon).", "a search for a fragment's poses with the learned potential PET-MAD (149 atoms): 2,435 s on 16 vCPUs (AMD EPYC).", "a search for a fragment's poses among spectators with the learned potential PET-MAD (157 atoms): 833 s on 16 vCPUs (AMD EPYC).", "a search for spectators' places around a held fragment with the learned potential PET-MAD (157 atoms): 345 s on 16 vCPUs (Intel Xeon).", "r²SCAN+rVV10 single point on a slab in our DFT code, with a search for lower electronic states, 2 runs (120 to 157 atoms): 455 to 554 s each on 16 vCPUs (AMD EPYC, Intel Xeon).", "optB88-vdW single point on a slab in our DFT code, with a search for lower electronic states, 2 runs (120 to 157 atoms): 50 to 206 s each on 16 vCPUs (AMD EPYC).", "RPBE single point on a slab in our DFT code, with a search for lower electronic states, 2 runs (120 to 157 atoms): 70 to 454 s each on 16 vCPUs (Intel Xeon).", "rev-vdW-DF2 force constants of an adsorbate by finite differences in our DFT code, 7 runs (157 atoms): 1,639 to 3,684 s each on 16 vCPUs (AMD EPYC, Intel Xeon)."]}